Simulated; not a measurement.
{"formula": "Pd12AuB4", "space_group": "Im-3", "property": "orbital make-up of the electronic states", "method": {"name": "r²SCAN, with Löwdin's projections of the states", "program": "our DFT code", "known_error": "In our tests on 61 crystals, our DFT code and VASP agreed within 0.05 eV on a centre and 1 point on a share nine times in ten, but another choice of orbitals often changes a share by 10 to 60% of itself, and typically moves a centre by 0.1 eV, or by 0.3 for an early metal's d and 0.7 for a metal's p."}, "notes": ["Our DFT code projects the states on free atoms' orbitals, made orthogonal by Löwdin's method, and our own script averages over energy, so counts and shares are approximate.", "A shell's centre is the mean energy of the middle 80% of its filled states, over all its element's atoms, and its marks are the means around their 10% and 90% points. Its count includes its share of the bonds, so a formally empty shell has one too.", "Energies are from the Fermi level, and states are counted down to −12 eV, or −17 for B 2p. A shell may have gaps between its marks, so its centre is a mean and needn't be a level. Weight in a distant band can pull a mark far out, and the centre too.", "Densities of states are of both spins, and are converged to about 5%, except beside narrow peaks and in dips. Those at the Fermi level are averaged over about 0.1 eV, so beside a steep edge they take in its tail.", "The rest of the states lies in shells that aren't named, such as most elements' outer s, or in no orbital, as between the atoms. Most metals' empty p shells aren't projected on, so their neighbours' counts and shares take in part of that weight.", "These states are calculated without spin–orbit coupling, which would split Au 5d."], "structure": {"cell": {"a": 7.782}, "sites": [["Pd", "24g", 0, 0.1768, 0.3203], ["Au", "2a", 0, 0, 0], ["B", "8c", 0.25, 0.25, 0.25]], "relaxed_in": "r²SCAN", "starting_structure": "a calculated one from the Alexandria database"}, "values": {"filled_shells": {"Pd 4d": {"electrons_per_atom": 9.2, "centre_eV": -2.94, "lower_mark_eV": -5.3, "upper_mark_eV": -1.1}, "Au 5d": {"electrons_per_atom": 9.7, "centre_eV": -3.9, "lower_mark_eV": -5.3, "upper_mark_eV": -1.5}, "B 2p": {"electrons_per_atom": 2.3, "centre_eV": -4.67, "lower_mark_eV": -6.2, "upper_mark_eV": -1.4}}, "states_at_the_fermi_level_per_eV_per_atom": 0.4, "mean_states_per_eV_per_atom_in_ranges_from_the_fermi_level": {"−1.5 to 0 eV": 0.97, "−0.3 to 0 eV": 0.43, "0 to 0.3 eV": 0.32, "0 to 1.5 eV": 0.26}, "shares_at_the_fermi_level_percent": {"Pd 4d": 51, "B 2p": 16, "Au 5d": 3, "the rest": 30}, "states_at_the_fermi_level_per_eV_per_atom_of_its_element": {"Pd 4d": 0.28, "Au 5d": 0.2, "B 2p": 0.27}}, "ground_state": {"method": "r²SCAN", "program": "our DFT code", "energy_above_hull_meV_per_atom": 69, "magnetic_order": "none"}, "notes_on_the_results": {"notes": ["Within 1.5 eV of the Fermi level the density of states, per eV and atom and averaged over about 0.1 eV, is highest (2.32) at the lower end of that range. Within 1.5 eV of the Fermi level it is lowest (0.20) at +0.70 eV."]}, "run_times": {"this_property": ["Our DFT code, r²SCAN single point with density of states (17 atoms, 7×7×7 k-mesh, 12×12×12 k-mesh for the density of states): 13 s on 16 vCPUs (AMD EPYC)."]}}